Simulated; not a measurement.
{"formula": "IrZnGa2", "space_group": "Cmcm", "property": "plasma frequency and Fermi velocity", "method": {"name": "r²SCAN", "program": "The DFT code and BoltzTraP2 26.3.1", "known_error": "In our tests on 28 metals, its plasma frequencies missed the measured ones by 13% in the median and were mostly too high, most of all in the magnets Fe and FeSn, at 1.7 and 2.6 times the measured."}, "notes": ["BoltzTraP2 interpolated the bands from 306 irreducible k-points. The sums over the Fermi surface are at 300 K, without spin–orbit coupling. The plasma frequency is Drude's, unscreened. All electrons are taken to have one mean free path λ, which isn't calculated. Correlations that make electrons heavier are left out."], "caution": "The crystal's structure or ground state is in some doubt; see the notes after the results.", "values": {"plasma_frequency_eV": 4.78, "rms_fermi_velocity_1e5_m_per_s": 6.07, "resistivity_times_mean_free_path_1e-16_ohm_m2": 14.7, "lowest_plasma_frequency_eV": 3.11, "highest_plasma_frequency_eV": 6.48, "resistivity_times_mean_free_path_along_best_axis_1e-16_ohm_m2": 8.89, "resistivity_times_mean_free_path_along_worst_axis_1e-16_ohm_m2": 25.8}, "structure": {"cell": {"a": 3.097, "b": 9.484, "c": 8.234}, "sites": [["Ir", "4c", 0, 0.2384, 0.25], ["Zn", "4c", 0, 0.9625, 0.25], ["Ga", "8f", 0, 0.3657, 0.5325]], "relaxed_in": "r²SCAN", "starting_structure": "a calculated one from the Alexandria database"}, "ground_state": {"method": "r²SCAN", "program": "dft", "energy_above_hull_meV_per_atom": 96, "magnetic_order": "none"}, "notes_on_the_results": {"notes": ["The plasma frequency is 6.48 eV along c, 4.10 along b and 3.11 along a, with a root mean square of 4.78. On their own k-mesh, these sums have 0.36 states per eV and atom at the Fermi level.", "The resistivity times λ is 8.89 × 10⁻¹⁶ Ω m² along c, 19.0 along b and 25.8 along a, with a harmonic mean of 14.7.", "The remaining notes are on the crystal's structure and ground state.", "The crystal lies 96 meV per atom above another structure of this formula, one from our own calculations in space group P4_2/mnm."]}, "run_times": {"this_property": ["r²SCAN single point with band energies (8 atoms, 432 k-points, bands at 120 k-points): 16 s on 4 vCPUs (AMD EPYC).", "r²SCAN single point with band energies, 2 runs (8 atoms, 432 k-points): 10 s (bands at 306 k-points) and 12 s (bands at 320 k-points) on 16 vCPUs (AMD EPYC).", "BoltzTraP2, band interpolation and Boltzmann transport, 2 runs (8 atoms, 3 bands): 6 s (120 irreducible k-points) and 6 s (306 irreducible k-points) on 4 vCPUs (AMD EPYC).", "Together these used 7.7 vCPU-minutes."]}}